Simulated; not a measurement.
{"formula": "La5Pd5Ag2", "space_group": "C2/m", "property": "optical response and colour of a metal", "method": {"name": "r²SCAN", "program": "dft", "known_error": "In our tests on 21 metals, its reflectance near 633 nm missed the measured one by 4 percentage points in the median, but by 19 to 28 in copper, TiN and AuAl₂, and in an earlier test by 38 in VN."}, "notes": ["The spectrum is that of independent particles, without local fields or spin–orbit coupling. The free electrons' damping isn't calculated, but taken as 0.1 eV. The transitions between bands are smeared by 0.1 eV, and their lifetimes, which would smooth peaks and dips, are left out.", "A reflectance is a flat surface's at normal incidence, and the colour is that of its mirror reflection in daylight. They and ε are means over polarisations. The film is free-standing and has that mean ε, and the sunlight is AM1.5G. The sphere is far smaller than the wavelength, and a value for a range is a mean over photon energy. The dip is the lowest clear local minimum from 390 to 750 nm, and its place is only rough.", "r²SCAN misplaces the f levels of La, so the transitions from or to them are unreliable.", "The lowest plasmon is taken as the first energy at which ε₁ rises through zero with an ε₂ under 2, or under 5 if that zero is sharp. The strongest peak of energy loss can lie far higher. Over 8 eV ε₁ often grazes zero, so the plasmon can be many eV wide, and another zero could have counted. Its energy hasn't been tested against measurement."], "structure": {"cell": {"a": 15.438, "b": 4.142, "c": 11.423, "beta": 125.29}, "sites": [["La", "2a", 0, 0, 0], ["La", "4i", 0.1047, 0, 0.4297], ["La", "4i", 0.1861, 0, 0.8232], ["Pd", "2d", 0, 0.5, 0.5], ["Pd", "4i", 0.281, 0, 0.3381], ["Pd", "4i", 0.4211, 0, 0.1165], ["Ag", "4i", 0.3599, 0, 0.7481]], "relaxed_in": "r²SCAN", "starting_structure": "a calculated one from the Alexandria database"}, "values": {"unscreened_plasma_energy_of_free_electrons_eV": 2.74, "least_unscreened_plasma_energy_over_polarisations_eV": 2.2, "polarisation_of_plasmon_and_onset": "in the direction in which the crystal conducts best", "lowest_plasmon_eV": 10.2, "interband_onset_eV": null, "reflectance_percent": {"450 nm": 41, "550 nm": 46, "633 nm": 50, "650 nm": 51}, "permittivity_at_633_nm": {"ε1": -0.9, "ε2": 14}, "dip_in_reflectance": {"wavelength_nm": 480, "reflectance_percent": 41}, "interband_ε2": {"0.5 eV": 72, "0.75 eV": 42, "1 eV": 26, "1.25 eV": 20, "1.5 eV": 17, "2 eV": 14, "3 eV": 11, "5 eV": 6.6}, "plasmonic_quality_−ε1/ε2_at_633_nm": 0.06, "colour_CIELAB": {"L*": 74, "a*": 3, "b*": 5, "C*": 6}, "sunlight_absorbed_by_an_opaque_piece_percent": 46, "daylight_through_a_10_nm_film_percent": 35, "width_of_hyperbolic_range_eV": 0.0, "absorption_of_a_small_sphere_in_water_um2_per_um3": {"400 to 700 nm": 19, "700 to 1350 nm": 7.3}, "mean_interband_ε2_from_800_to_2500_nm": 32}, "ground_state": {"method": "r²SCAN", "program": "dft", "energy_above_hull_meV_per_atom": 74, "magnetic_order": "none"}, "notes_on_the_results": {"notes": ["The free electrons' plasma energy is 2.74 eV (3.0 at 19° from a, 2.9 along b and 2.2 at 16° from c). The plasmon is given for light polarised in the direction in which the crystal conducts best. That polarisation's ε₁ first rises through zero at 2.50 eV, but with an ε₂ of 9.2 that is too damped to count as a plasmon. The lowest zero that is sharp, or has little loss, is the plasmon at 10.20 eV.", "For light polarised in the direction in which the crystal conducts best, the ε₂ of the transitions between bands is already over 1 at 0.3 eV, the lowest energy that is looked at, so no onset is given. A clear window, in which it stays under 1 just above the plasmon, is looked for only where the plasmon lies under 5 eV.", "At 633 nm, by axis, ε is −3.7 + 12i at 24° from a, −1.4 + 14i along b and 2.4 + 17i at 11° from c. Depending on the polarisation, the reflectance runs from 49 to 53%, a contrast of 4 points.", "The absorption of a small sphere of it in water has no strong, clear peak between 0.5 and 5 eV, but rises to 80 μm² per μm³ by 5 eV. The sphere's plasmon needs ε₁ near −3.5 and a small ε₂.", "From 1.45 eV to 2.50 eV, ε₁ is negative for one polarisation and positive for another, and that is the widest of several such stretches. But to count as hyperbolic it has to be larger in size than ε₂ in both, and no such range is 0.05 eV wide. Within that stretch it comes nearest at 1.72 eV, where ε is −5.3 + 16i at 9° from a and 4.4 + 15i nearly perpendicular to the ab plane."]}, "run_times": {"this_property": ["r²SCAN single point with independent-particle optics (12 atoms, 216 k-points, 108-point k-mesh for the optics, 261 bands, k·p interpolation between the k-points): 1.7 min on 16 vCPUs (Intel Xeon)."]}}